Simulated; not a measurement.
{"formula": "Zr6Ge2B", "space_group": "P-62m", "property": "relaxed structure and formation energy", "method": {"name": "r²SCAN", "program": "dft", "known_error": "On alloys and other crystals with few anions or none in our tests, it missed measured formation enthalpies by 0.05 eV per atom and volumes by 1.5% on average. Its competing phases and elements may have used any of our builds. Put on one zero, their energies agreed within 0.13 meV per atom in nine of ten, but about one magnetic run in fifty ended in another state."}, "notes": ["A learned potential took the relaxation's first steps, and DFT finished it. No distortion of lower symmetry was looked for, except any that an order of spins or orbitals brings, so the crystal may be unstable against one.", "The hull is built from a list of measured and predicted phases of these elements, in the same method. Most of those were relaxed by a learned potential and then loosely by DFT, which in a few left the potential's cell as it was.", "In our tests the cohesive energies of 22 transition metals missed by 0.4 eV per atom on average, and a compound carries its elements' errors in proportion.", "The states at the Fermi level are averaged over about 0.1 eV.", "A label such as Zr1 counts that element's sites, in the structure's order.", "Our list of phases has no other structure of this formula, so none was compared."], "structure": {"cell": {"a": 7.384, "c": 3.638}, "sites": [["Zr", "3f", 0.2382, 0, 0], ["Zr", "3g", 0.5956, 0, 0.5], ["Ge", "2c", "1/3", "2/3", 0], ["B", "1b", 0, 0, 0.5]], "relaxed_in": "r²SCAN", "before_relaxation": {"source": "a guess, made by putting other elements into another crystal's structure, and relaxing or resizing it with learned potentials", "space_group": "P-62m", "cell": {"a": 7.427, "c": 3.627}, "sites": [["Zr", "3f", 0.2375, 0, 0], ["Zr", "3g", 0.5951, 0, 0.5], ["Ge", "2c", "1/3", "2/3", 0], ["B", "1b", 0, 0, 0.5]]}}, "values": {"formation_energy_eV_per_atom": -0.676, "energy_above_hull_meV_per_atom": 39, "cohesive_energy_eV_per_atom": 6.02, "band_gap_eV": 0.0, "states_at_fermi_level_per_eV_per_atom": 0.69, "unenhanced_sommerfeld_coefficient_mJ_per_K2_per_mol_of_atoms": 1.63, "density_g_per_cm3": 6.8, "volume_Å3_per_atom": 19.09, "magnetic_order": "none", "dimensions_of_bonding": 3, "is_polar": false, "nearest_neighbours_Å": {"Zr–B": 2.53, "Zr–Ge": 2.88}, "neighbours": {"Zr1": "2 B at 2.53 Å (92° apart), 2 Ge at 2.88 Å and 10 Zr (8 at 3.05 to 3.21 and 2 at 3.64 Å)", "Zr2": "4 Ge at 2.89 Å, 1 B at 2.99 Å and 8 Zr (4 at 3.17, 2 at 3.21 and 2 at 3.64 Å)", "Ge": "9 Zr (3 at 2.88 and 6 at 2.89 Å)", "B": "9 Zr (6 at 2.53 and 3 at 2.99 Å)"}, "shortest_distances_of_other_pairs_Å": {"Ge–Ge": 3.64}, "lowest_mixture_of_other_formulas": [{"formula": "Zr2Ge", "space_group": "I4/mcm", "share_of_atoms": 0.667, "formation_energy_eV_per_atom": -0.806, "structure_is_by_analogy": true}, {"formula": "ZrB2", "space_group": "P6/mmm", "share_of_atoms": 0.167, "formation_energy_eV_per_atom": -1.063, "structure_is_from": "the Materials Project"}, {"formula": "Zr", "share_of_atoms": 0.167}], "energy_above_that_mixture_meV_per_atom": 39}, "notes_on_the_results": {"notes": ["The formation energy is relative to ω-Zr (lower in r²SCAN than its usual form), diamond Ge and α-rhombohedral B.", "The relaxed crystal is itself among the listed phases, one built by analogy with a form of Ti₆Ge₂B.", "No lower state came from starting with parallel or opposed spins."]}, "run_times": {"relaxation_and_ground_state": ["The learned potential PET-MAD, first guess at the structure, which DFT may not use (9 atoms): 12 s on 4 vCPUs (AMD EPYC).", "r²SCAN single point, 13 runs (9 atoms): from 12 s (250 k-points, light settings) to 29 s (250 k-points, spin-polarised, light settings) on 4 vCPUs (AMD EPYC), summing to 4.2 min.", "r²SCAN single point, 4 runs (18 atoms, spin-polarised, light settings): from 13 s (5×5×5 k-mesh) to 23 s (180 k-points) on 16 vCPUs (AMD EPYC), summing to 67 s.", "r²SCAN relaxation (9 atoms, 250 k-points, 6 steps): 20 s on 4 vCPUs (AMD EPYC).", "r²SCAN single point with band energies (9 atoms, 297 k-points, bands at 132 k-points): 11 s on 16 vCPUs (AMD EPYC).", "Together these used 40 vCPU-minutes."]}}